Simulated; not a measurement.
{"formula": "GdFeO3", "space_group": "Pnma", "property": "the elastic constants, and the bulk, shear and Young's moduli", "method": {"name": "small strains, starting from the crystal as relaxed in PBE+D3", "program": "our DFT code", "run_in": "PBE+D3", "as_run": ["Our DFT code strained the relaxed crystal, in PBE+D3."], "in_general": "The cell is strained slightly along each independent direction, its atoms are relaxed, and the elastic constants are read from the stresses, in the ground state's own method and magnetic order. The moduli are Hill's means for a dense polycrystal at 0 K. They say how a perfect crystal gives at first, and nothing of when it yields or breaks. Our DFT code, VASP or ABINIT gives the forces and stresses, and our own scripts fit the constants to them. Outside our DFT code they also relax the atoms, and they correct VASP's stress for its cutoff."}, "notes": ["Our DFT code strained the relaxed crystal, in PBE+D3."], "values": {"bulk_modulus_in_GPa": 172, "shear_modulus_in_GPa": 71, "Young's_modulus_in_GPa": 188}, "structure": {"cell": {"a": 5.646, "b": 7.635, "c": 5.315}, "sites": [["Gd", "4c", 0.0684, 0.25, 0.4818], ["Fe", "4a", 0, 0, 0], ["O", "4c", 0.4658, 0.25, 0.6048], ["O", "8d", 0.1963, 0.5539, 0.6948]], "relaxed_in": "PBE+D3", "starting_structure": "a measured one from the Crystallography Open Database"}, "notes_on_the_results": {"notes": ["Elastic constants in GPa (atoms relaxed under strains of about 1%, x along a and y in the plane of a and b): C₁₁ = 262, C₁₂ = 141, C₁₃ = 131, C₂₂ = 244, C₂₃ = 121, C₃₃ = 261, C₄₄ = 78.7, C₅₅ = 59.2, C₆₆ = 103.", "A polycrystal, by Hill's mean: bulk modulus 172 GPa, shear modulus 71.3 GPa, Young's modulus 188 GPa, Poisson's ratio 0.32."]}, "run_times": {"this_calculation": ["Our DFT code, PBE+D3 relaxation in a fixed cell for the elastic constants, 7 runs (20 atoms, 240 k-points, spin-polarised): from 99 s (3 steps) to 11 min (6 steps) on 16 vCPUs, summing to 47 min."]}}